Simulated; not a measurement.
{"series": "A molecule breaks one of a surface atom's bonds (the etchant: HF; the surface: Si(100)-(2×1), with one H on each dimer atom; the site: 1; the bond: to *Si (a back bond); the atom's end groups: F; the atom's bonds to the solid: 3; the dopant: As)", "what_changes": "the proton's relay", "about": "These values are gathered from the members' own records, and the series may have further members that aren't given here. A pair of members is compared in the methods that have both. The methods disagree on it if two put it in opposite orders, each by more than any stated margin, and it's otherwise too close to tell if one is within that margin. Signs are counted likewise. A percentage is null where the mean size is within the margin. Agreement between methods doesn't show that they're right.", "quantities": [{"quantity": "the barrier from the lowest earlier minimum on the surface to the saddle, in eV", "methods_and_checks": ["Plane-wave PAW DFT on slabs in VASP 6.6.1, with no zero-point terms. A learned potential proposed the structures, r²SCAN+rVV10 converged them, and any other method is a single point on those. Where 17 saddles from the same search were set against experiments, mostly for small molecules on silicon and metals, r²SCAN+rVV10's energy from the gas was off by 0.38 eV on average (70% of their mean size), and too low in 16. Against seven measured activation energies of eliminations from silanes, halodisilanes and germanes in the gas, r²SCAN+rVV10 with zero-point terms was off by 0.18 eV on average (8%), and missed our mark on the changes between like reactions (0.28 eV off, or about 100% of their mean size). On those molecules ωB97M-V (7%) and CCSD(T) (5%) met our marks. The highest step of one atom's removal didn't predict the measured activation energies of eight whole etches of Si and SiO₂, and missed our mark. Three of those, all by halogens or their atoms, had a stage for which no path to a stable product was found, and the other five were off by 0.8 eV on average (about 80%). These checks, and any counts of repeated searches, are from calculations in our DFT code, another code. The quickest 26 of 28 steps that were searched afresh in both codes had the same sort of outcome, though in one a search found only a part of the path. Their r²SCAN+rVV10 barriers and other energies differed by a mean 0.018 eV (under 2%), and by at most 0.05 eV but for two reaction energies (0.13 and 0.28 eV), whose searches probably found different products. The other 2 weren't compared. RPBE has no dispersion term, so can put a state that dispersion binds, as it does a large adsorbed molecule, far too high. The methods' agreement is therefore also counted without it."], "members": [{"member": "H₂O", "note": "Its own record lists a doubt. ", "r²SCAN+rVV10": 1.04, "HSE06-D3(BJ)": 1.32, "rev-vdW-DF2": 1.03, "RPBE": 1.19}, {"member": "none", "note": "Its own record lists a doubt. DFT also followed a path whose top lies 0.21 eV lower. It was passed over for a side reaction or for its product, so there may be an easier way.", "r²SCAN+rVV10": 1.59, "HSE06-D3(BJ)": 1.77, "rev-vdW-DF2": 1.53, "RPBE": 1.67}], "agreement": {"margin": 0.03, "all methods but RPBE": {"on_each_member's_sign": {"agree": 2, "disagree": 0}, "on_each_pair's_order": {"agree": 1, "disagree": 0}}, "all methods": {"on_each_member's_sign": {"agree": 2, "disagree": 0}, "on_each_pair's_order": {"agree": 1, "disagree": 0}}, "HSE06-D3(BJ) against r²SCAN+rVV10": {"on_each_member's_sign": {"agree": 2, "disagree": 0}, "on_each_pair's_order": {"agree": 1, "disagree": 0}, "mean_difference": 0.23, "mean_absolute_difference_as_percent_of_the_mean_size": 17.5, "mean_absolute_difference_in_changes_between_members_as_percent_of_their_mean_size": 18.2}, "rev-vdW-DF2 against r²SCAN+rVV10": {"on_each_member's_sign": {"agree": 2, "disagree": 0}, "on_each_pair's_order": {"agree": 1, "disagree": 0}, "mean_difference": -0.035, "mean_absolute_difference_as_percent_of_the_mean_size": 2.7, "mean_absolute_difference_in_changes_between_members_as_percent_of_their_mean_size": 9.1}, "RPBE against r²SCAN+rVV10": {"on_each_member's_sign": {"agree": 2, "disagree": 0}, "on_each_pair's_order": {"agree": 1, "disagree": 0}, "mean_difference": 0.115, "mean_absolute_difference_as_percent_of_the_mean_size": 8.7, "mean_absolute_difference_in_changes_between_members_as_percent_of_their_mean_size": 12.7}}}, {"quantity": "the largest rise on the whole way from the reactants to the products, any desorption included, in eV", "methods_and_checks": ["Plane-wave PAW DFT on slabs in VASP 6.6.1, with no zero-point terms. A learned potential proposed the structures, r²SCAN+rVV10 converged them, and any other method is a single point on those. Where 17 saddles from the same search were set against experiments, mostly for small molecules on silicon and metals, r²SCAN+rVV10's energy from the gas was off by 0.38 eV on average (70% of their mean size), and too low in 16. Against seven measured activation energies of eliminations from silanes, halodisilanes and germanes in the gas, r²SCAN+rVV10 with zero-point terms was off by 0.18 eV on average (8%), and missed our mark on the changes between like reactions (0.28 eV off, or about 100% of their mean size). On those molecules ωB97M-V (7%) and CCSD(T) (5%) met our marks. The highest step of one atom's removal didn't predict the measured activation energies of eight whole etches of Si and SiO₂, and missed our mark. Three of those, all by halogens or their atoms, had a stage for which no path to a stable product was found, and the other five were off by 0.8 eV on average (about 80%). These checks, and any counts of repeated searches, are from calculations in our DFT code, another code. The quickest 26 of 28 steps that were searched afresh in both codes had the same sort of outcome, though in one a search found only a part of the path. Their r²SCAN+rVV10 barriers and other energies differed by a mean 0.018 eV (under 2%), and by at most 0.05 eV but for two reaction energies (0.13 and 0.28 eV), whose searches probably found different products. The other 2 weren't compared. RPBE has no dispersion term, so can put a state that dispersion binds, as it does a large adsorbed molecule, far too high. The methods' agreement is therefore also counted without it."], "members": [{"member": "H₂O", "note": "Its own record lists a doubt. ", "r²SCAN+rVV10": 1.04, "HSE06-D3(BJ)": 1.32, "rev-vdW-DF2": 1.03, "RPBE": 1.19}, {"member": "none", "note": "Its own record lists a doubt.", "r²SCAN+rVV10": 1.59, "HSE06-D3(BJ)": 1.77, "rev-vdW-DF2": 1.53, "RPBE": 1.67}], "agreement": {"margin": 0.03, "all methods but RPBE": {"on_each_member's_sign": {"agree": 2, "disagree": 0}, "on_each_pair's_order": {"agree": 1, "disagree": 0}}, "all methods": {"on_each_member's_sign": {"agree": 2, "disagree": 0}, "on_each_pair's_order": {"agree": 1, "disagree": 0}}, "HSE06-D3(BJ) against r²SCAN+rVV10": {"on_each_member's_sign": {"agree": 2, "disagree": 0}, "on_each_pair's_order": {"agree": 1, "disagree": 0}, "mean_difference": 0.23, "mean_absolute_difference_as_percent_of_the_mean_size": 17.5, "mean_absolute_difference_in_changes_between_members_as_percent_of_their_mean_size": 18.2}, "rev-vdW-DF2 against r²SCAN+rVV10": {"on_each_member's_sign": {"agree": 2, "disagree": 0}, "on_each_pair's_order": {"agree": 1, "disagree": 0}, "mean_difference": -0.035, "mean_absolute_difference_as_percent_of_the_mean_size": 2.7, "mean_absolute_difference_in_changes_between_members_as_percent_of_their_mean_size": 9.1}, "RPBE against r²SCAN+rVV10": {"on_each_member's_sign": {"agree": 2, "disagree": 0}, "on_each_pair's_order": {"agree": 1, "disagree": 0}, "mean_difference": 0.115, "mean_absolute_difference_as_percent_of_the_mean_size": 8.7, "mean_absolute_difference_in_changes_between_members_as_percent_of_their_mean_size": 12.7}}}, {"quantity": "the saddle's energy from the gas, in eV"}, {"quantity": "the adsorption energy, in eV", "methods_and_checks": ["Plane-wave PAW DFT on slabs in VASP 6.6.1, with no zero-point terms. A learned potential proposed the structures, r²SCAN+rVV10 converged them, and any other method is a single point on those. Where 17 saddles from the same search were set against experiments, mostly for small molecules on silicon and metals, r²SCAN+rVV10's energy from the gas was off by 0.38 eV on average (70% of their mean size), and too low in 16. Against seven measured activation energies of eliminations from silanes, halodisilanes and germanes in the gas, r²SCAN+rVV10 with zero-point terms was off by 0.18 eV on average (8%), and missed our mark on the changes between like reactions (0.28 eV off, or about 100% of their mean size). On those molecules ωB97M-V (7%) and CCSD(T) (5%) met our marks. The highest step of one atom's removal didn't predict the measured activation energies of eight whole etches of Si and SiO₂, and missed our mark. Three of those, all by halogens or their atoms, had a stage for which no path to a stable product was found, and the other five were off by 0.8 eV on average (about 80%). These checks, and any counts of repeated searches, are from calculations in our DFT code, another code. The quickest 26 of 28 steps that were searched afresh in both codes had the same sort of outcome, though in one a search found only a part of the path. Their r²SCAN+rVV10 barriers and other energies differed by a mean 0.018 eV (under 2%), and by at most 0.05 eV but for two reaction energies (0.13 and 0.28 eV), whose searches probably found different products. The other 2 weren't compared. RPBE has no dispersion term, so can put a state that dispersion binds, as it does a large adsorbed molecule, far too high. The methods' agreement is therefore also counted without it."], "members": [{"member": "H₂O", "note": "Its own record lists a doubt.", "r²SCAN+rVV10": -0.95, "HSE06-D3(BJ)": -0.84, "rev-vdW-DF2": -0.88, "RPBE": -0.28}, {"member": "none", "note": "Its own record lists a doubt.", "r²SCAN+rVV10": -0.39, "HSE06-D3(BJ)": -0.33, "rev-vdW-DF2": -0.36, "RPBE": -0.07}], "agreement": {"margin": 0.03, "all methods but RPBE": {"on_each_member's_sign": {"agree": 2, "disagree": 0}, "on_each_pair's_order": {"agree": 1, "disagree": 0}}, "all methods": {"on_each_member's_sign": {"agree": 2, "disagree": 0}, "on_each_pair's_order": {"agree": 1, "disagree": 0}}, "HSE06-D3(BJ) against r²SCAN+rVV10": {"on_each_member's_sign": {"agree": 2, "disagree": 0}, "on_each_pair's_order": {"agree": 1, "disagree": 0}, "mean_difference": 0.085, "mean_absolute_difference_as_percent_of_the_mean_size": 12.7, "mean_absolute_difference_in_changes_between_members_as_percent_of_their_mean_size": 8.9}, "rev-vdW-DF2 against r²SCAN+rVV10": {"on_each_member's_sign": {"agree": 2, "disagree": 0}, "on_each_pair's_order": {"agree": 1, "disagree": 0}, "mean_difference": 0.05, "mean_absolute_difference_as_percent_of_the_mean_size": 7.5, "mean_absolute_difference_in_changes_between_members_as_percent_of_their_mean_size": 7.1}, "RPBE against r²SCAN+rVV10": {"on_each_member's_sign": {"agree": 2, "disagree": 0}, "on_each_pair's_order": {"agree": 1, "disagree": 0}, "mean_difference": 0.495, "mean_absolute_difference_as_percent_of_the_mean_size": 73.9, "mean_absolute_difference_in_changes_between_members_as_percent_of_their_mean_size": 62.5}}}, {"quantity": "the reaction energy, in eV", "methods_and_checks": ["Plane-wave PAW DFT on slabs in VASP 6.6.1, with no zero-point terms. A learned potential proposed the structures, r²SCAN+rVV10 converged them, and any other method is a single point on those. Where 17 saddles from the same search were set against experiments, mostly for small molecules on silicon and metals, r²SCAN+rVV10's energy from the gas was off by 0.38 eV on average (70% of their mean size), and too low in 16. Against seven measured activation energies of eliminations from silanes, halodisilanes and germanes in the gas, r²SCAN+rVV10 with zero-point terms was off by 0.18 eV on average (8%), and missed our mark on the changes between like reactions (0.28 eV off, or about 100% of their mean size). On those molecules ωB97M-V (7%) and CCSD(T) (5%) met our marks. The highest step of one atom's removal didn't predict the measured activation energies of eight whole etches of Si and SiO₂, and missed our mark. Three of those, all by halogens or their atoms, had a stage for which no path to a stable product was found, and the other five were off by 0.8 eV on average (about 80%). These checks, and any counts of repeated searches, are from calculations in our DFT code, another code. The quickest 26 of 28 steps that were searched afresh in both codes had the same sort of outcome, though in one a search found only a part of the path. Their r²SCAN+rVV10 barriers and other energies differed by a mean 0.018 eV (under 2%), and by at most 0.05 eV but for two reaction energies (0.13 and 0.28 eV), whose searches probably found different products. The other 2 weren't compared. RPBE has no dispersion term, so can put a state that dispersion binds, as it does a large adsorbed molecule, far too high. The methods' agreement is therefore also counted without it. A relay comes back unchanged, so it can't change this energy. Any differences here only show which forms of the surface and the product each case's search found."], "members": [{"member": "H₂O", "note": "Its own record lists a doubt. It's to the lowest product found. The path's own is -0.46 eV in r²SCAN+rVV10.", "r²SCAN+rVV10": -0.82, "HSE06-D3(BJ)": -0.6, "rev-vdW-DF2": -0.68, "RPBE": -0.3}, {"member": "none", "note": "Its own record lists a doubt. It's to the lowest product found, which is at another bond or site than the path. The path's own is -0.76 eV in r²SCAN+rVV10.", "r²SCAN+rVV10": -0.82, "HSE06-D3(BJ)": -0.6, "rev-vdW-DF2": -0.68, "RPBE": -0.3}], "agreement": {"margin": 0.03, "all methods but RPBE": {"on_each_member's_sign": {"agree": 2, "disagree": 0}, "on_each_pair's_order": {"agree": 0, "disagree": 0, "too_close_to_tell": 1}}, "all methods": {"on_each_member's_sign": {"agree": 2, "disagree": 0}, "on_each_pair's_order": {"agree": 0, "disagree": 0, "too_close_to_tell": 1}}, "HSE06-D3(BJ) against r²SCAN+rVV10": {"on_each_member's_sign": {"agree": 2, "disagree": 0}, "on_each_pair's_order": {"agree": 0, "disagree": 0, "too_close_to_tell": 1}, "mean_difference": 0.22, "mean_absolute_difference_as_percent_of_the_mean_size": 26.8, "mean_absolute_difference_in_changes_between_members_as_percent_of_their_mean_size": null}, "rev-vdW-DF2 against r²SCAN+rVV10": {"on_each_member's_sign": {"agree": 2, "disagree": 0}, "on_each_pair's_order": {"agree": 0, "disagree": 0, "too_close_to_tell": 1}, "mean_difference": 0.14, "mean_absolute_difference_as_percent_of_the_mean_size": 17.1, "mean_absolute_difference_in_changes_between_members_as_percent_of_their_mean_size": null}, "RPBE against r²SCAN+rVV10": {"on_each_member's_sign": {"agree": 2, "disagree": 0}, "on_each_pair's_order": {"agree": 0, "disagree": 0, "too_close_to_tell": 1}, "mean_difference": 0.52, "mean_absolute_difference_as_percent_of_the_mean_size": 63.4, "mean_absolute_difference_in_changes_between_members_as_percent_of_their_mean_size": null}}}]}